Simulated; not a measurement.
{"formula": "ZnFe2(AsO4)2(OH)2", "space_group": "P2_1/c", "property": "effective masses", "method": {"name": "r²SCAN+U without spin–orbit coupling or phonons, as the bare bands' conductivity masses, averaged over each edge's carriers at 300 K", "program": "The DFT code and BoltzTraP2 26.3.1"}, "notes": ["A carrier's mass is the harmonic mean over directions.", "The distance to the next band is the least at one k-point, among the states within 0.1 eV of the edge.", "The moments are held in their order, which a real crystal may have lost at 300 K. Another order, even of nearly the same energy, can halve or double a heavy mass.", "Values are capped at 50 mₑ. A heavier mass is only rough, and the interpolation's noise can make it far too light.", "These masses can depend strongly on the U, and with the same U two codes differed by a quarter in one of our tests. Real carriers in such a crystal may hop as small polarons, which are left out.", "The remaining notes are on the crystal's structure and ground state.", "In our tests on oxides, the gap in r²SCAN with a U missed measured ones by 0.5 eV on average, and was about as often too wide as too narrow.", "r²SCAN+U can choose the wrong magnetic order, or give one to a crystal that really has none."], "caution": "Some of these results are doubtful; see the notes after them.", "structure": {"cell": {"a": 6.67, "b": 7.648, "c": 9.798, "beta": 131.22}, "sites": [["Zn", "2a", 0, 0, 0], ["Fe", "4e", 0.4664, 0.1351, 0.738], ["H", "4e", 0.3834, 0.1227, 0.0417], ["As", "4e", 0.1064, 0.6244, 0.8652], ["O", "4e", 0.2062, 0.6158, 0.7453], ["O", "4e", 0.2123, 0.0561, 0.4925], ["O", "4e", 0.2293, 0.1346, 0.7893], ["O", "4e", 0.2236, 0.6911, 0.4917], ["O", "4e", 0.3868, 0.1167, 0.1431]], "relaxed_in": "r²SCAN+U (U = 2.5 eV on Fe)", "starting_structure": "a measured one from the Crystallography Open Database"}, "values": {"electron_mass_mₑ": "over 50", "electron_masses_by_direction_mₑ": {"at 3° from c": "over 50", "at 3° from the normal to the bc plane": "over 50", "along b": "over 50"}, "electron_density_of_states_mass_mₑ": 27, "effective_density_of_conduction_states_at_300_K_per_cm3": 3.4e+21, "distance_to_the_next_conduction_band_of_its_spin_eV": 0.0, "hole_mass_mₑ": 8.2, "hole_masses_by_direction_mₑ": {"at 10° from c": 4.9, "along b": 9.8, "at 10° from the normal to the bc plane": 17}, "hole_density_of_states_mass_mₑ": 11, "effective_density_of_valence_states_at_300_K_per_cm3": 8.6e+20, "distance_to_the_next_valence_band_of_its_spin_eV": 0.0}, "ground_state": {"method": "r²SCAN+U", "program": "dft", "energy_above_hull_meV_per_atom": 0, "magnetic_order": "antiferromagnetic"}, "notes_on_the_results": {"notes": ["Electrons: 61 mₑ at 3° from c, 110 at 3° from the normal to the bc plane and 120 along b, with a harmonic mean of 90. Their density-of-states mass, with all bands and valleys, is 26.5 mₑ. At the edge's own wavevector, the next band of its spin lies 0.02 eV higher. Among the states within 0.1 eV of the edge, that vertical distance falls to zero.", "The magnetic cell is twice as large as the crystal's primitive cell. That folds the bands, so the next band can be the same one, brought from another wavevector.", "A check of the slopes at some points suggests that the interpolation makes the electrons about 12% too heavy."], "on_the_method": {"known_error": "We have no test on magnets or on bands as narrow as its electrons' and holes', whose masses depend strongly on the functional and the U, and whose real carriers often hop as small polarons."}}, "run_times": {"this_property": ["r²SCAN+U single point with band energies, 9 runs (68 atoms, 54 k-points, spin-polarised): from 38 s (bands at 1 k-point) to 5.0 min (bands at 160 k-points) on 16 vCPUs (AMD EPYC), summing to 32 min.", "BoltzTraP2, band interpolation and Boltzmann transport (68 atoms, 56 bands, 408 irreducible k-points): 9 s on 4 vCPUs (AMD EPYC).", "Together these used 8.5 vCPU-hours."]}}